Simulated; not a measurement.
{"formula": "CePt5", "space_group": "P6/mmm", "property": "phonon-limited electrical resistivity", "method": {"name": "An attempt at harmonic phonons and their coupling to each spin's electrons by linear response in PBEsol, without spin–orbit coupling", "program": "dft", "known_error": "It leaves out magnons and disorder of the spins, and in our tests it gave 0.24 to 0.79 times the measured resistivities of seven magnets that are ordered at 300 K, and Fe's current a polarisation of 21%, against 77% measured in a film (arXiv:2412.20531), but no crystal in those tests has f electrons among its bands."}, "notes": ["It's in PBEsol since we don't run r²SCAN's linear response on magnets.", "The remaining notes are on the crystal's structure and ground state.", "r²SCAN leaves the 4f electron of trivalent Ce at the Fermi level, which can make an insulator a metal. A partly filled 4f shell has several states in r²SCAN, and a calculation can end in one that is up to 0.1 eV per atom above the lowest.", "r²SCAN can give a metal moments that are too large, or that the real one lacks, and can choose the wrong order."], "caution": "Some of these results are doubtful; see the notes after them.", "values": {"resistivity_300K_microohm_cm": null}, "structure": {"cell": {"a": 5.383, "c": 4.409}, "sites": [["Ce", "1a", 0, 0, 0], ["Pt", "2c", "1/3", "2/3", 0], ["Pt", "3g", 0.5, 0, 0.5]], "relaxed_in": "r²SCAN", "starting_structure": "a measured one from the Crystallography Open Database"}, "ground_state": {"method": "r²SCAN", "program": "dft", "energy_above_hull_meV_per_atom": 0, "magnetic_order": "antiferromagnetic"}, "notes_on_the_results": {"notes": ["No value is given. PBEsol loses or turns 78% of its moments, so the response would be of another state than the ground state's. Either state may be the real one. PBEsol treats the f electrons of Ce as ordinary band electrons, which is wrong where they are nearly localised.", "Its moments change by 100% with the smearing and k-points of the linear response, so they are too fragile for it.", "The run wasn't on the structure given, but on the one to which it relaxes again in PBEsol.", "The remaining notes are on the crystal's structure and ground state.", "Learned potentials relaxed some other structures of this formula and put them higher, and DFT didn't calculate them, so one may still be lower."]}, "run_times": {"this_property": ["PBEsol single point (12 atoms, 48 k-points, spin-polarised): 13 s on 4 vCPUs (Intel Xeon).", "PBEsol single point (12 atoms, 432 k-points, spin-polarised): 12 s on 16 vCPUs (AMD EPYC).", "PBEsol relaxation (12 atoms, 180 k-points, spin-polarised, 5 steps): 11 s on 16 vCPUs (AMD EPYC).", "PBEsol DFPT electron–phonon coupling with its ground state and Boltzmann resistivity, stopped early after an imaginary phonon (12 atoms, 216 k-points, 8-point q-mesh, spin-polarised): 2.6 h on 60 vCPUs (Intel Xeon).", "Together these used 155 vCPU-hours."]}}